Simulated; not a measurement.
{"formula": "Cu2MgSiSe2S2", "space_group": "C2", "property": "orbital make-up of the electronic states", "method": {"name": "r²SCAN, with Löwdin's projections of the states", "program": "our DFT code", "known_error": "In our tests on 61 crystals, our DFT code and VASP agreed within 0.05 eV on a centre and 1 point on a share nine times in ten, but another choice of orbitals often changes a share by 10 to 60% of itself, and typically moves a centre by 0.1 eV, or by 0.3 for an early metal's d and 0.7 for a metal's p."}, "notes": ["Our DFT code projects the states on free atoms' orbitals, made orthogonal by Löwdin's method, and our own script averages over energy, so counts and shares are approximate.", "A shell's centre is the mean energy of the middle 80% of its filled states, over all its element's atoms, and its marks are the means around their 10% and 90% points. Its count includes its share of the bonds, so a formally empty shell has one too.", "Energies are from the valence-band top, and states are counted down to −12 eV, or −17 for Si 3p, Se 4p and S 3p. A shell may have gaps between its marks, so its centre is a mean and needn't be a level. Weight in a distant band can pull a mark far out, and the centre too.", "The shares of the highest filled and the lowest empty state are means over any states that are degenerate with them. Those within 0.3 eV can differ, since a flatter band nearby can outweigh that state.", "These states are calculated without spin–orbit coupling, which would split Se 4p.", "The remaining notes are on the crystal's structure and ground state.", "r²SCAN puts Cu's and Ag's filled d levels too high, so such a compound's gap is typically 0.6 to 1.1 eV too narrow, and can close."], "caution": "Some of these results are doubtful; see the notes after them.", "structure": {"cell": {"a": 11.84, "b": 5.529, "c": 5.541, "beta": 117.09}, "sites": [["Cu", "4c", 0.2504, 0, 0.2787], ["Mg", "2a", 0, 0.5118, 0], ["Si", "2b", 0, 0.9853, 0.5], ["Se", "4c", 0.1303, 0.2221, 0.8578], ["S", "4c", 0.1239, 0.7693, 0.3985]], "relaxed_in": "r²SCAN", "starting_structure": "a calculated one from the Open Quantum Materials Database"}, "values": {"filled_shells": {"Cu 3d": {"electrons_per_atom": 9.8, "centre_eV": -1.68, "lower_mark_eV": -3.6, "upper_mark_eV": -0.6}, "Si 3p": {"electrons_per_atom": 2.2, "centre_eV": null, "lower_mark_eV": null, "upper_mark_eV": -2.7}, "Se 4p": {"electrons_per_atom": 4.9, "centre_eV": -3.57, "lower_mark_eV": -6.0, "upper_mark_eV": -0.8}, "S 3p": {"electrons_per_atom": 4.9, "centre_eV": -4.27, "lower_mark_eV": -6.5, "upper_mark_eV": -1.3}}, "shares_within_0.3_eV_of_the_valence_band_top_percent": {"Cu 3d": 53, "Se 4p": 26, "S 3p": 17, "Si 3p": 1, "the rest": 3}, "shares_within_0.3_eV_of_the_conduction_band_bottom_percent": {"Se 4p": 9, "S 3p": 7, "Cu 3d": 1, "Si 3p": 1, "the rest": 82}, "shares_of_the_highest_filled_state_percent": {"Cu 3d": 51, "Se 4p": 26, "S 3p": 21, "the rest": 2}, "shares_of_the_lowest_empty_state_percent": {"Se 4p": 6, "S 3p": 4, "Cu 3d": 1, "the rest": 89}}, "ground_state": {"method": "r²SCAN", "program": "our DFT code", "energy_above_hull_meV_per_atom": 22, "magnetic_order": "none"}, "notes_on_the_results": {"notes": ["Part of Si 3p lies far down, among the s bands, which pull its lower mark down to −14.0 eV, and can pull its centre too, which comes out at −7.37 eV, so neither is given as a value.", "The rest of the states lies in shells that aren't named, such as most elements' outer s, or in no orbital, as between the atoms. At the conduction-band bottom it is so large that the named shells are a poor description. Most metals' empty p shells aren't projected on, so their neighbours' counts and shares take in part of that weight."]}, "run_times": {"this_property": ["Our DFT code, r²SCAN single point with density of states (8 atoms, 5×5×5 k-mesh, 1,584-point k-mesh for the density of states): 29 s on 16 vCPUs (AMD EPYC)."]}}